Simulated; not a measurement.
{"formula": "Zr6CN5", "space_group": "C2/m", "property": "plasma frequency and Fermi velocity", "method": {"name": "r²SCAN", "program": "The DFT code and BoltzTraP2 26.3.1", "known_error": "In our tests on 28 metals, its plasma frequencies missed the measured ones by 13% in the median and were mostly too high, most of all in the magnets Fe and FeSn, at 1.7 and 2.6 times the measured."}, "notes": ["BoltzTraP2 interpolated the bands from 8740 irreducible k-points. The sums over the Fermi surface are at 300 K, without spin–orbit coupling. The plasma frequency is Drude's, unscreened. All electrons are taken to have one mean free path λ, which isn't calculated. Correlations that make electrons heavier are left out."], "structure": {"cell": {"a": 5.643, "b": 9.777, "c": 5.645, "beta": 109.46}, "sites": [["Zr", "4i", 0.2472, 0, 0.7555], ["Zr", "8j", 0.247, 0.1644, 0.2491], ["C", "2a", 0, 0, 0], ["N", "2d", 0, 0.5, 0.5], ["N", "4g", 0, 0.3329, 0], ["N", "4h", 0, 0.1657, 0.5]], "relaxed_in": "r²SCAN", "starting_structure": "a calculated one from the Alexandria database"}, "values": {"plasma_frequency_eV": 6.17, "rms_fermi_velocity_1e5_m_per_s": 8.01, "resistivity_times_mean_free_path_1e-16_ohm_m2": 10.9, "lowest_plasma_frequency_eV": 5.62, "highest_plasma_frequency_eV": 6.6, "resistivity_times_mean_free_path_along_best_axis_1e-16_ohm_m2": 9.73, "resistivity_times_mean_free_path_along_worst_axis_1e-16_ohm_m2": 12.6}, "ground_state": {"method": "r²SCAN", "program": "dft", "energy_above_hull_meV_per_atom": 1, "magnetic_order": "none"}, "notes_on_the_results": {"notes": ["The plasma frequency is 6.60 eV at 26° from the normal to the bc plane, 6.26 along b and 5.62 at 26° from c, with a root mean square of 6.17.", "The resistivity times λ is 9.73 × 10⁻¹⁶ Ω m² at 28° from the normal to the bc plane, 10.8 along b and 12.6 at 28° from c, with a harmonic mean of 10.9."]}, "run_times": {"this_property": ["r²SCAN single point with band energies, 15 runs (12 atoms, 288 k-points): from 7 s (bands at 320 k-points) to 29 s (bands at 1,456 k-points) on 16 vCPUs (AMD EPYC), summing to 4.8 min.", "BoltzTraP2, band interpolation and Boltzmann transport, 3 runs (12 atoms, 6 bands): from 14 s (150 irreducible k-points) to 15 s (1,098 irreducible k-points) on 4 vCPUs (Intel Xeon), summing to 43 s.", "BoltzTraP2, band interpolation and Boltzmann transport, 2 runs (12 atoms, 6 bands): 41 s (3,180 irreducible k-points) and 3.4 min (8,740 irreducible k-points) on 32 vCPUs (Intel Xeon).", "Together these used 3.5 vCPU-hours."]}}